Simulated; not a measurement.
{"property": "capture of carriers at a defect's level", "host": "wurtzite AlN", "formula": "AlN", "space_group": "P6_3mc", "defect": "Ge on a site of N", "symbol": "Ge_N", "level": "(+4/+3)", "series": ["Capture at the levels of Ge_N in wurtzite AlN", "Capture at the (+4/+3) level of Ge_N in wurtzite AlN, alone and with a neighbouring defect", "Capture at the (+4/+3) level of defects on a site of N in wurtzite AlN", "Capture at the (+4/+3) level of Ge on an anion's site, in several hosts"], "method": "Every value is calculated by DFT, and not measured, in our plane-wave PAW DFT code. Each is under its method's name: the screened hybrid HSE06; DD-r²SCAN, which is r²SCAN with a share of 1/ε∞ = 0.236 of unscreened exact exchange; the middle-range hybrid HISS; or plain r²SCAN, whose gap is too narrow. The cell has 160 sites, on r²SCAN's lattice, with one mean-value k-point and smooth cutoffs centred on 480 eV (HSE06 and HISS) and 510 eV (DD-r²SCAN and r²SCAN). Each charge's start came from a search of many sites, shapes and spins in r²SCAN and HSE06. HSE06 relaxed those starts. To find two states that a downhill path joins, one charge's structure is then given the other charge and relaxed. Each method relaxed both states at those spins, and followed each along the line through the minima, with closed shells kept unpolarised. Lower electronic states were searched for at both minima's structures, and not at the other points. The points take a looser SCF tolerance than the default, which moved a test's energy by under 0.2 meV. Where the carrier leaves its orbital on the defect, the difference of the two curves is extended as a straight line. Levels have Kumagai and Oba's correction (Phys. Rev. B 89, 195205), and count from that method's own band edges. The ions beyond the cell are added, as a second vibration that a point charge displaces, to the relaxation energies, Huang–Rhys factors, light, barriers and cross-sections. Cross-sections follow Alkauskas, Yan and Van de Walle (Phys. Rev. B 90, 075202), on each method's anharmonic curves. All take HSE06's electron–phonon coupling with the bands within 26 meV of the edge, uncorrected for the cell's charge, and a point charge's Sommerfeld factor at HSE06's harmonic mean mass. That analysis is by our own code. There is no spin–orbit coupling, dispersion term, vibrational entropy or narrowing of the gap by vibrations.", "lab_check": {"result": "This kind missed most of the marks that were set before it was compared with measurements. Only its levels passed. The figures are HSE06's, mostly for Si, Ge and GaN, and no gate oxide or silicon nitride was checked.", "levels": "Passed in HSE06 and DD-r²SCAN, and missed in the other two. 55 of 57 were found, and missed by 0.13 eV on average (10% of the gap), and by up to 0.67. DD-r²SCAN's missed by 0.13, HISS's by 0.18 and r²SCAN's by 0.28. Differences within a host missed by 0.14 eV, which is 90% of their mean size, though those over 0.2 eV had the right sign in 93% of pairs. The only three in oxides (Ga₂O₃ and ZnO) were all about 0.4 eV too shallow (34 to 71% of their depth). HSE06's gaps of GaN and AlN are 8% too narrow, and the other hybrids' 5 to 16% too wide. Oxides' gaps may be further off.", "relaxation_energies": "Missed. 20 were too large by 0.17 eV on average (53% of the measured mean), as an offset and not a factor, and the other hybrids' were larger still. In GaN about 0.07 eV of that comes from how the measured ones are defined. Changes within a host were good to 28%, and those over 0.1 eV had the right sign in 96% of pairs. Ten phonon energies were 37% too low, largely as they leave out the ions beyond the cell.", "light": "Missed. All 16 energies were too low, by 0.45 eV on average (17%; DD-r²SCAN's missed by 12% and HISS's by 11%) and by up to 1.3 in ZnO, though changes over 0.2 eV within a host all had the right sign. Ten widths in GaN were within 11% on average, but their order was unreliable.", "cross_sections": "Missed badly. 30 of 44 got a value. The 16 that release under three times their relaxation energy were off by a median factor of 10, and by up to 10⁵. The other 14 were off by a median factor of about 6,000, and by up to 10¹⁰ or more, nearly all too low, as were all 7 at attractive centres.", "barriers": "Missed. The cross-sections' own had a value for only 11, which missed by 0.02 eV on average, or as much as their size. Of the 16 classical barriers on the curves, 8 were under 0.1 eV, and the rest were 0.12 to 2.3 eV. So a high barrier or a small cross-section here doesn't show that the real capture is slow."}, "known_error": "A random sample, of 69 levels of 25 defects, was repeated in HSE06 in a cell about twice as large, at one k-point. In gaps over 2 eV the levels moved by 0.3% of the gap on average, the relaxation energies by 1.5% of their mean and the barriers by 5% of theirs. In narrower gaps those were 1.3%, 7% and 27%, the last mostly in a few cases. Cross-sections typically moved under twofold, but at worst by over 10⁵ (in Ge). By the later, fuller set of those repeats, about one in nine distances between the minima, and one in seven Huang–Rhys factors, moved by 10% or more. Searching 26 crossings in all coordinates changed their barriers by about 20% of their mean, and lowered 5 by over 0.1 eV. In a small cell, VASP's HSE06 repeated 172 sums of the two relaxation energies to 0.3% of their mean in the wider gaps, and to 0.5% in the narrower. In one more it ended in another electronic state, and was 55% higher. A barrier that rests on an extended curve is rough. Searching 47 defects again, with three times the random moves, found a state that was over 0.1 eV lower at 5 of their 154 stable charges (3%), all in oxides.", "definitions": "Q is the mass-weighted distance along the straight line from the higher charge's minimum (x = 0) to the lower's (x = 1). A charge's relaxation energy is its energy at the other's structure above its own minimum. Its phonon energy is from the cell's curvature along Q about that minimum, and its Huang–Rhys factor counts the phonons in its relaxation. A barrier on the curves is the least classical energy at which the two states meet, with the carrier at its band's edge. Tunnelling or a crossing off the line can make a real activation energy far lower, and a repulsive centre's field adds to it. Marcus's is (released − λ)²/4λ, for the mean relaxation energy λ, where the two are within twofold. A capture is inverted if it releases more than the final charge's relaxation energy. Light's energies are vertical ones, between the level and that band's edge. They're given where they lie in the gap and both charges keep the carrier on the defect, and don't show that it glows. A width is at half height, for a Gaussian. It takes one vibration along the line for all those in the cell, and so is narrower than they would give wherever soft and stiff ones both take part. A cross-section is for direct capture by many phonons alone, into one final structure, and is the coefficient over √(3kT/m), with the density-of-states mass. It leaves out capture through excited or hydrogen-like states, other vibrations, Auger capture and light, so a real one can be far larger. The carrier is taken to be in its band, though many oxides trap holes by themselves. A host's atom between the sites, with an empty site beside it, has sometimes just swung aside by about 1 Å, with its bonds whole. A small v is a vacancy.", "notes_with_values_in_HSE06_unless_they_name_another_method": ["Some of these results are doubtful; see the notes after them."], "band_gap_eV": {"HSE06": 5.59, "DD-r²SCAN": 6.65, "HISS": 6.62, "r²SCAN": 4.91}, "level_above_valence_band_eV": {"HSE06": 0.74, "DD-r²SCAN": 1.12, "HISS": 1.15, "r²SCAN": 0.08}, "distance_between_the_minima_u½Å": {"HSE06": 5.28, "DD-r²SCAN": 5.37, "HISS": 5.47, "r²SCAN": 4.96}, "longest_move_of_an_atom_Å": {"HSE06": 0.55, "DD-r²SCAN": 0.56, "HISS": 0.57, "r²SCAN": 0.52}, "part_of_each_relaxation_energy_from_ions_beyond_the_cell_eV": 0.2, "states": [{"charge": 4, "net_spin_μB": 1, "structure_in_HSE06": "One Al lies between the sites, with 4 N at 1.83 to 1.97 Å, 2 Al at 2.52 to 2.54 Å and 1 Ge at 2.56 Å. One Ge lies 0.99 Å from a 4-fold site of N, with 2 N at 1.93 to 2.17 Å and 3 Al at 2.36 to 2.58 Å. A 4-fold site of Al is empty, 1.00 Å from the Al and 1.63 Å from the Ge. Those two atoms are 2.56 Å apart. Of the host's other atoms, these have drawn together: Al–N from 3.08 to 2.25 Å. Of the host's other atoms, these have drawn apart: Al–N from 1.90 to 2.86 Å.", "relaxation_energy_eV": {"HSE06": 0.95, "DD-r²SCAN": 0.98, "HISS": 1.08, "r²SCAN": 0.77}, "phonon_energy_meV": {"HSE06": 22, "DD-r²SCAN": 23, "HISS": 24, "r²SCAN": 19}, "Huang_Rhys_factor": {"HSE06": 36.0, "DD-r²SCAN": 36.0, "HISS": 39.0, "r²SCAN": 32.0}}, {"charge": 3, "net_spin_μB": 2, "structure_in_HSE06": "One Al lies between the sites, with 4 N at 1.85 to 1.95 Å, 1 Ge at 2.46 Å and 2 Al at 2.52 to 2.53 Å. One Ge lies 0.62 Å from a 4-fold site of N, with 1 N at 1.99 Å and 4 Al at 2.37 to 2.52 Å. A 4-fold site of Al is empty, 1.04 Å from the Al and 1.43 Å from the Ge. Those two atoms are 2.46 Å apart. Of the host's other atoms, these have drawn together: Al–N from 3.08 to 2.20 Å. Of the host's other atoms, these have drawn apart: Al–N from 1.90 to 3.01 Å.", "relaxation_energy_eV": {"HSE06": 1.84, "DD-r²SCAN": 1.98, "HISS": 2.09, "r²SCAN": 1.7}, "phonon_energy_meV": {"HSE06": 24, "DD-r²SCAN": 25, "HISS": 26, "r²SCAN": 25}, "Huang_Rhys_factor": {"HSE06": 69.0, "DD-r²SCAN": 73.0, "HISS": 76.0, "r²SCAN": 63.0}}], "electron_capture": {"reaction": "Ge_N(+4) + e⁻ → Ge_N(+3)", "centre": "attractive", "energy_released_eV": {"HSE06": 4.86, "DD-r²SCAN": 5.53, "HISS": 5.47, "r²SCAN": 4.82}, "barrier_rests_on_an_extended_curve_in": "HSE06, DD-r²SCAN, HISS and r²SCAN", "barrier_on_the_curves_eV": {"HSE06": "over 2.5", "DD-r²SCAN": "over 2.5", "HISS": "over 2.5", "r²SCAN": "over 2.5"}, "Marcus's_barrier_eV": {"HSE06": 2.15, "HISS": 2.39}, "emitted_light_eV": {"HSE06": 3.02, "DD-r²SCAN": 3.55, "HISS": 3.39, "r²SCAN": 3.12}, "its_width_at_0_K_eV": {"HSE06": 0.55, "DD-r²SCAN": 0.56, "HISS": 0.57, "r²SCAN": 0.57}, "absorbed_light_that_frees_the_carrier_eV": {"DD-r²SCAN": 6.51, "HISS": 6.55}, "doubts_on_the_cross_section": "An attractive centre often captures much faster through its hydrogen-like states.", "direct_multiphonon_cross_section_at_300_K_cm²": {"HSE06": "under 1e-24", "DD-r²SCAN": "under 1e-24", "HISS": "under 1e-24", "r²SCAN": "under 1e-24"}, "in_HSE06": {"coupling_eV_per_u½Å": 0.012, "coupling_taken_at": "Ge_N(+3)", "Sommerfeld_factor_at_300_K": 43.0}}, "hole_capture": {"reaction": "Ge_N(+3) + h⁺ → Ge_N(+4)", "centre": "repulsive", "energy_released_eV": {"HSE06": 0.74, "DD-r²SCAN": 1.12, "HISS": 1.15, "r²SCAN": 0.08}, "barrier_rests_on_an_extended_curve_in": "DD-r²SCAN and HISS", "barrier_on_the_curves_eV": {"HSE06": 0.02, "DD-r²SCAN": 0.01, "HISS": 0.0}, "Marcus's_barrier_eV": {"HSE06": 0.08, "HISS": 0.03}, "emitted_light_eV": {"DD-r²SCAN": 0.13, "HISS": 0.07}, "absorbed_light_that_frees_the_carrier_eV": {"HSE06": 2.58, "DD-r²SCAN": 3.1, "HISS": 3.23, "r²SCAN": 1.79}, "doubts_on_the_cross_section": "With the coupling at Ge_N(+3) instead, HSE06 gives under 1e-24 cm². A point charge overstates the repulsion of so heavy or weakly screened a carrier.", "direct_multiphonon_cross_section_at_300_K_cm²": {"HSE06": 2.3e-22, "DD-r²SCAN": 3.1e-22, "HISS": 4e-22, "r²SCAN": "under 1e-24"}, "its_range_among_the_hybrids_in_decades": 0.2, "in_HSE06": {"coupling_eV_per_u½Å": 0.011, "coupling_taken_at": "Ge_N(+4)", "Sommerfeld_factor_at_300_K": 3.2e-08, "coefficient_at_300_K_cm³_per_s": 2.2e-15, "cross_section_cm²": {"150 K": 1.5e-24, "450 K": 2.5e-21}, "its_activation_energy_near_300_K_eV": 0.16}}, "agreement_between_methods": {"the_level_lies": {"in the gap's lower half": "HSE06, DD-r²SCAN, HISS and r²SCAN"}, "the_lower_barrier_on_the_curves_is": {"the hole's": "HSE06, DD-r²SCAN, HISS and r²SCAN"}, "the_electron's_capture_is": {"inverted": "HSE06, DD-r²SCAN, HISS and r²SCAN"}, "the_hole's_capture_is": {"not inverted": "HSE06 and r²SCAN", "inverted": "DD-r²SCAN and HISS"}, "range_of_λ_among_the_hybrids_as_percent_of_its_mean": 13}, "atoms_in_HSE06": {"orbital_that_takes_the_carrier": "By Löwdin's projections at x = 0.4 and one k-point, which can make like atoms differ, it has 46% on Ge1 (mostly p), 12% on N5 (mostly p) and 10% on Al5 (mostly p), and 4% on the half of the atoms that is furthest from the defect.", "bonds_and_near_distances_that_change_most_Å_from_+4_to_+3": ["N5–Ge1 2.167 → 2.968", "Al5–Ge1 2.999 → 2.520", "Al4–Ge1 2.722 → 3.112", "Al6–N5 2.088 → 1.881", "Al2–Al7 2.630 → 2.800", "Al1–Ge1 2.558 → 2.455"], "columns": "atom | place at x = 0, in Å from the defect's middle | move to x = 1, in Å | moments at x = 0 and 1, in μB | Bader charges likewise", "nearest_atoms": ["Ge1 | -0.58 0.05 1.26 | 0.54 0.11 0.00 | 0.42 0.85 | 0.23 -0.41", "Al1 | 0.31 -0.04 -1.13 | -0.01 0.00 -0.03 | 0.01 0.04 | 2.48 2.48", "N1 | -1.17 0.81 -0.41 | 0.06 -0.03 0.11 | 0.02 0.03 | -2.18 -2.16", "N2 | 1.85 0.90 -0.82 | 0.02 0.01 -0.04 | 0.00 0.06 | -2.46 -2.44", "N3 | 0.27 -1.86 -0.85 | -0.01 0.00 -0.01 | 0.05 0.06 | -2.45 -2.44", "N4 | 0.30 -0.03 -3.10 | -0.01 0.00 -0.01 | 0.00 0.00 | -2.53 -2.54", "N5 | -2.69 0.01 1.78 | -0.27 -0.01 0.05 | 0.02 0.07 | -2.30 -2.45", "Al2 | -1.82 1.39 2.77 | 0.09 -0.24 -0.16 | 0.08 0.14 | 2.42 2.41", "Al3 | 0.26 -2.09 2.42 | -0.03 0.03 0.00 | 0.06 0.12 | 2.42 2.41", "Al4 | -2.88 -0.03 -0.20 | 0.03 0.00 0.13 | 0.01 0.01 | 2.49 2.49", "N6 | -1.31 -2.75 1.74 | -0.03 0.01 0.00 | 0.07 0.06 | -2.45 -2.46", "Al5 | 2.00 1.03 2.44 | 0.01 0.02 -0.02 | 0.03 0.12 | 2.41 2.41", "N7 | 1.78 2.70 1.75 | 0.03 0.04 0.00 | 0.01 0.06 | -2.47 -2.46", "Al6 | -4.48 0.91 2.35 | -0.03 -0.01 0.03 | 0.00 0.01 | 2.47 2.48", "Al7 | -2.92 3.74 2.36 | 0.00 -0.07 0.03 | 0.01 0.01 | 2.48 2.48"]}, "curves_in_HSE06": {"columns": "x | Q in u½Å | the cell's energy in eV above its own minimum, of Ge_N(+4) | of Ge_N(+3). Brackets mark a point that the curve leaves out, as one charge's electrons are changing their state there or before it, and a dash one that wasn't obtained.", "points": ["-0.76 | -4.02 | 2.696 | –", "-0.63 | -3.33 | 1.480 | –", "-0.47 | -2.49 | 0.641 | –", "-0.36 | -1.89 | 0.310 | (2.905)", "0.00 | 0.00 | 0.000 | 1.637", "0.20 | 1.06 | 0.049 | 1.077", "0.40 | 2.11 | 0.164 | 0.625", "0.60 | 3.17 | 0.320 | 0.288", "0.80 | 4.23 | 0.514 | 0.075", "1.00 | 5.28 | 0.747 | 0.000", "1.28 | 6.74 | (1.103) | 0.161", "1.53 | 8.07 | – | 0.626", "1.77 | 9.34 | – | 1.428", "2.01 | 10.60 | – | 2.631"]}, "host_crystal": {"primitive_cell_Å": ["3.1071 0.0000 0.0000", "-1.5536 2.6908 0.0000", "0.0000 0.0000 4.9789"], "supercell_matrix": [[-4, 0, 0], [1, -2, 2], [2, 5, 0]], "nearest_image_Å": 12.4, "means_over_directions_in_r²SCAN": {"optical_permittivity": 4.24, "static_permittivity": 8.23, "mean_longitudinal_optical_phonon_meV": 113}, "masses_of_one_band_and_valley_in_HSE06": {"electron": {"density_of_states": 0.3, "harmonic_mean": 0.3}, "hole": {"density_of_states": 1.6, "harmonic_mean": 0.64}}}, "notes_on_the_results": {"notes_with_values_in_HSE06_unless_they_name_another_method": ["Ge_N(+4) is never the lowest charge (a negative U), by at least 0.44 eV: +5 and +2 are equal at 1.07 eV from the valence band's edge.", "Ge_N(+3) is never the lowest charge (a negative U), by at least 0.11 eV: +5 and +2 are equal at 1.07 eV from the valence band's edge.", "In HSE06, DD-r²SCAN, HISS and r²SCAN the charge correction of Ge_N(+4) is large or fits poorly, so the level is less sure."]}, "run_times": ["HSE06 relaxation and search for lower electronic states in our DFT code, 3 runs (160 atoms): 16 to 19 s each on one H100.", "HSE06 in our DFT code: both charges' relaxations, the points of both curves, and the searches for lower electronic states (160 atoms): 140 s on one H100.", "HSE06 relaxation of the perfect supercell, and band edges in the primitive cell, in our DFT code (160 atoms): 16 s on one H200.", "HSE06 electron–phonon couplings with the band edges in our DFT code (160 atoms): 97 s on one H100.", "DD-r²SCAN in our DFT code: both charges' relaxations, the points of both curves, and the searches for lower electronic states (160 atoms): 210 s on one H100.", "DD-r²SCAN relaxation of the perfect supercell, and band edges in the primitive cell, in our DFT code (160 atoms): 17 s on one H200.", "HISS in our DFT code: both charges' relaxations, the points of both curves, and the searches for lower electronic states (160 atoms): 168 s on one H100.", "HISS relaxation of the perfect supercell, and band edges in the primitive cell, in our DFT code (160 atoms): 34 s on one H200.", "r²SCAN in our DFT code: both charges' relaxations, the points of both curves, and the searches for lower electronic states (160 atoms): 573 s on 32 vCPUs (AMD EPYC).", "r²SCAN relaxation of the perfect supercell, and band edges in the primitive cell, in our DFT code (160 atoms): 12 s on one H200."]}